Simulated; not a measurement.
{"material": "amorphous La₅₈Hf₃₃Al₉ oxide", "family": "amorphous high-κ oxides", "design": {"base": "La", "second": "Al", "second_percent": 9, "third": "Hf", "third_percent": 33, "fourth": null, "fourth_percent": 0, "nitrogen": 0}, "nominal_atomic_percent": {"Al": 3.38, "Hf": 12.38, "La": 21.76, "O": 62.48}, "method": "One cell of this glass, which learned potentials quenched from the melt and DFT then relaxed. One cell's values scatter about the glass's. Springs kept the hot anions from pairing. So fast a quench leaves more disorder than a real glass has, and the composition may really crystallise or unmix. VASP then calculated the cells in r²SCAN+rVV10 at one k-point, without spin. A cell counts as relaxed if no force is over 0.15 eV/Å. A learned potential proposes how the ions follow a strain or a field, and directions in which it slides are pinned. That can leave one cell's modulus a fifth too high. The moduli are Voigt's averages, an upper bound. Neighbours are counted within 1.32 times the cation's usual distance to its three nearest anions, and their means are over the cations. The mean bond length averages each kind of bond's median. The formation energy is from the elements' crystals and molecules, whose runs had their own cutoff and k-meshes, with no correction. The electrons' responses are plain r²SCAN's. The spectrum is of independent electrons on a finer mesh, with the empty bands raised by HSE06's shift. Tauc's line is fitted where α is 30,000 to 200,000 per cm, and no gap is given where it ends well below the cells' lowest transitions. The index is at 633 nm, from ε∞ in a finite field, with that spectrum's dispersion.", "check_against_measurements": {"summary": "Against measurements on dense films and bulk glasses of oxides and oxynitrides, this method's mean error, and its root-mean-square error in a change, were: density 1% low and 5% (45 cases); Young's modulus 18% low and 21% (29 cases); index 1% high and 3% (34 cases); dielectric constant κ 3% low and 37% (76 cases); Tauc gap 13% low and 23% (31 cases, and 1 with no value). Over amorphous materials of all sorts, they were 1% high and 2% for 50 bond lengths, and 1% high and 13% for 53 coordination numbers. No formation energy or thermal conductivity was compared.", "properties": {"density": {"bar": "met", "least_change_taken_as_resolved": "12%"}, "Young's modulus": {"bar": "missed, with an error in a change of 21% (23% among films), against a bar of 11% and 64% for predicting no change", "least_change_taken_as_resolved": "26%"}, "refractive index": {"bar": "missed, with an error in a change of 4.1% among films, against a bar of 3.5% and 19% for predicting no change", "least_change_taken_as_resolved": "7%"}, "dielectric constant κ": {"bar": "missed, with an error in a change of 37% (45% among films), against a bar of 15% and 90% for predicting no change", "least_change_taken_as_resolved": "57%"}, "Tauc gap": {"bar": "missed, with an error in a change of 23%, against a bar of 9% and 39% for predicting no change", "least_change_taken_as_resolved": "26%"}, "mean bond length": {"bar": "missed, with an error in a change of 2.7% among films, against a bar of 2% and 22% for predicting no change", "least_change_taken_as_resolved": "4%"}, "mean coordination number": {"bar": "missed, with an error in a change of 13% (15% among films), against a bar of 10% and 69% for predicting no change", "least_change_taken_as_resolved": "17%"}}}, "known_limit": "In the comparison with measurements, five of nine films with much La or Zr had a calculated κ of 1.6 to 1.8 times the measured one, though two of LaLuO₃ had a third too little. So a rise in κ that comes from adding either may not be real.", "atoms_in_the_cell": {"Al": 3, "Hf": 13, "La": 23, "O": 65}, "density_g_per_cm3": 6.952, "youngs_modulus_gpa": 92.295, "mean_coordination": 6.41, "mean_bond_length_angstrom": 2.333, "formation_energy_ev_per_atom": -3.7, "bulk_modulus_gpa": 99.382, "shear_modulus_gpa": 34.305, "failures": [], "structure_from_the_learned_potential": {"cubic_cell_side_angstrom": 11.704, "positions_angstrom": {"Al": [[9.652, 4.31, 3.19], [4.705, 1.707, 9.569], [9.155, 9.827, 1.537]], "Hf": [[3.294, 10.912, 9.584], [2.359, 5.542, 10.027], [11.186, 10.271, 10.746], [10.054, 5.134, 10.491], [4.866, 5.648, 5.074], [11.076, 2.24, 5.683], [1.83, 0.13, 0.617], [2.661, 8.241, 4.263], [9.985, 7.794, 4.329], [3.749, 8.626, 0.267], [2.012, 11.165, 6.568], [7.481, 8.596, 6.766], [4.138, 2.869, 0.435]], "La": [[7.026, 5.803, 1.105], [0.698, 3.506, 0.879], [5.558, 0.061, 6.801], [5.902, 8.686, 3.434], [0.773, 1.795, 9.44], [6.066, 11.589, 1.033], [6.318, 3.057, 3.511], [3.12, 3.171, 6.708], [3.617, 0.705, 3.582], [10.209, 11.064, 6.995], [3.451, 5.812, 1.974], [8.787, 2.074, 8.999], [5.928, 4.649, 8.827], [8.342, 7.582, 9.822], [4.185, 7.764, 8.012], [11.654, 7.726, 7.958], [7.993, 11.531, 4.093], [0.02, 10.49, 3.422], [8.625, 5.31, 6.403], [0.583, 5.382, 4.454], [9.388, 1.621, 0.993], [7.61, 10.754, 9.659], [11.703, 7.322, 0.997]], "O": [[8.132, 7.512, 5.069], [4.958, 2.362, 7.984], [5.243, 4.332, 1.346], [7.112, 6.802, 7.722], [10.704, 3.178, 2.361], [5.523, 7.898, 0.648], [11.203, 8.428, 10.165], [1.055, 3.358, 5.523], [9.979, 3.845, 4.91], [4.356, 5.324, 7.004], [10.831, 2.119, 7.631], [7.863, 0.233, 7.8], [7.633, 5.513, 10.502], [2.817, 4.365, 0.066], [5.539, 6.357, 3.184], [9.885, 6.152, 8.803], [2.773, 6.182, 4.356], [3.588, 10.695, 0.228], [3.444, 0.859, 5.862], [7.999, 3.864, 8.047], [2.439, 2.015, 1.38], [3.53, 10.198, 7.659], [0.404, 10.019, 0.845], [3.73, 8.987, 9.995], [10.792, 6.747, 5.895], [1.806, 11.492, 2.546], [2.417, 10.122, 4.875], [4.444, 7.852, 5.402], [10.086, 8.599, 2.386], [4.973, 1.694, 1.85], [1.96, 6.849, 8.512], [2.274, 0.705, 8.215], [5.228, 0.014, 9.497], [1.38, 11.032, 10.305], [0.291, 5.393, 10.893], [7.56, 1.228, 2.298], [0.55, 9.933, 7.349], [9.061, 9.03, 7.917], [9.6, 6.475, 0.164], [3.263, 1.376, 10.626], [8.118, 4.199, 2.37], [0.15, 1.165, 0.079], [1.091, 5.439, 2.155], [4.282, 6.033, 9.767], [6.182, 1.165, 4.886], [2.403, 7.149, 0.102], [10.119, 3.162, 10.743], [9.199, 9.782, 11.469], [10.186, 5.994, 3.264], [9.576, 0.97, 5.254], [10.299, 11.57, 9.439], [0.639, 8.047, 3.905], [4.177, 3.836, 4.476], [6.686, 4.799, 5.262], [3.385, 8.34, 2.452], [0.456, 0.449, 5.59], [2.056, 3.834, 8.98], [6.309, 9.269, 8.276], [9.956, 9.72, 5.008], [6.727, 9.964, 5.494], [7.827, 0.872, 11.009], [9.849, 11.326, 2.205], [5.08, 10.776, 2.934], [7.511, 9.868, 2.113], [5.472, 2.877, 10.602]]}}, "structure_relaxed_by_dft": {"cubic_cell_side_angstrom": 11.659, "positions_angstrom": {"Al": [[9.627, 4.273, 3.192], [4.707, 1.679, 9.558], [9.128, 9.784, 1.522]], "Hf": [[3.297, 10.865, 9.565], [2.33, 5.557, 9.985], [11.163, 10.265, 10.732], [9.933, 5.175, 10.446], [4.847, 5.61, 5.051], [11.045, 2.23, 5.614], [1.809, 0.136, 0.635], [2.636, 8.21, 4.236], [9.969, 7.765, 4.315], [3.762, 8.587, 0.264], [2.034, 11.105, 6.547], [7.478, 8.572, 6.728], [4.108, 2.859, 0.424]], "La": [[7.024, 5.77, 1.147], [0.668, 3.527, 0.838], [5.553, 0.067, 6.805], [5.885, 8.645, 3.428], [0.764, 1.779, 9.398], [6.043, 11.532, 1.004], [6.285, 3.027, 3.487], [3.094, 3.129, 6.69], [3.606, 0.704, 3.579], [10.198, 11.051, 6.964], [3.426, 5.775, 1.965], [8.771, 2.085, 8.99], [5.866, 4.573, 8.761], [8.045, 7.522, 9.762], [4.176, 7.722, 7.962], [11.552, 7.709, 7.981], [7.95, 11.465, 4.069], [11.641, 10.521, 3.466], [8.596, 5.301, 6.376], [0.572, 5.36, 4.426], [9.342, 1.659, 1.032], [7.675, 10.711, 9.628], [0.002, 7.342, 0.943]], "O": [[8.092, 7.466, 5.053], [4.957, 2.322, 7.964], [5.224, 4.302, 1.348], [6.989, 6.777, 7.666], [10.74, 3.147, 2.442], [5.567, 7.887, 0.597], [11.304, 8.415, 10.208], [1.07, 3.335, 5.456], [9.912, 3.832, 4.918], [4.318, 5.261, 6.964], [10.767, 2.078, 7.56], [7.872, 0.249, 7.745], [7.591, 5.434, 10.466], [2.799, 4.361, 0.044], [5.556, 6.315, 3.16], [9.754, 6.201, 8.763], [2.758, 6.157, 4.339], [3.569, 10.651, 0.238], [3.446, 0.865, 5.852], [7.984, 3.875, 8.038], [2.404, 2.033, 1.358], [3.561, 10.162, 7.627], [0.428, 10.008, 0.871], [3.711, 8.941, 9.955], [10.756, 6.703, 5.886], [1.761, 11.505, 2.577], [2.446, 10.09, 4.847], [4.425, 7.8, 5.374], [10.061, 8.582, 2.394], [4.936, 1.664, 1.822], [1.949, 6.835, 8.445], [2.288, 0.712, 8.186], [5.237, 11.653, 9.51], [1.384, 11.021, 10.266], [0.251, 5.427, 10.81], [7.503, 1.209, 2.287], [0.558, 9.892, 7.32], [9.042, 8.992, 7.902], [9.505, 6.485, 0.189], [3.261, 1.363, 10.599], [8.136, 4.087, 2.316], [0.127, 1.158, 0.069], [1.074, 5.443, 2.125], [4.27, 6.015, 9.715], [6.158, 1.153, 4.867], [2.417, 7.109, 0.078], [10.077, 3.2, 10.742], [9.182, 9.741, 11.417], [10.099, 5.967, 3.256], [9.646, 0.916, 5.071], [10.26, 11.533, 9.397], [0.61, 8.044, 3.932], [4.146, 3.822, 4.409], [6.659, 4.742, 5.236], [3.387, 8.284, 2.427], [0.5, 0.445, 5.57], [2.044, 3.81, 8.964], [6.337, 9.208, 8.303], [9.835, 9.674, 5.026], [6.672, 9.93, 5.504], [7.826, 0.883, 10.975], [9.808, 11.293, 2.167], [5.06, 10.718, 2.906], [7.49, 9.805, 2.104], [5.459, 2.871, 10.564]]}}, "run_times": ["melt and quench on the learned potential PET-MAD-S 1.6 (with VASP's single points, to correct its pressure), 6 runs (96 to 104 atoms): 8,119 to 9,483 s each on 4 vCPUs (AMD EPYC).", "r²SCAN+rVV10 relaxation in VASP, 6 runs (96 to 104 atoms): 1,183 to 6,062 s each on 16 vCPUs (AMD EPYC, Intel Xeon).", "r²SCAN response to a field in VASP, 4 runs (96 to 101 atoms): 1,207 to 4,452 s each on 16 vCPUs (AMD EPYC, Intel Xeon).", "r²SCAN+rVV10 force constants in VASP, 4 runs (96 to 101 atoms): 1,304 to 3,466 s each on 16 vCPUs (AMD EPYC).", "r²SCAN+rVV10 elastic constants in VASP, 6 runs (96 to 104 atoms): 1,551 to 5,838 s each on 16 vCPUs (AMD EPYC, Intel Xeon).", "HSE06 levels in VASP, 4 runs (96 to 101 atoms): 284 to 907 s each on 16 vCPUs (AMD EPYC, Intel Xeon).", "r²SCAN optical spectrum in VASP, 4 runs (96 to 101 atoms): 1,308 to 2,347 s each on 16 vCPUs (AMD EPYC)."]}